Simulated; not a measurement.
{"formula": "Ti2FeNi9", "space_group": "P4/mmm", "property": "magnetocrystalline anisotropy and orbital moments", "method": {"name": "r²SCAN with spin–orbit coupling, in the projected form, by second variation, summed by tetrahedra", "program": "dft", "known_error": "On 20 ferromagnetic metals in our tests, given their measured structures and orders, it had the measured easy direction for 16 and the anisotropy constant within a factor of two for 10, but another order can reverse its sign. r²SCAN has no unique form for spins that can tilt. On 60 random magnets with small cells, in the DFT code but with smearing, older PAW data and coarser k-meshes, the spin–orbit part in its multicollinear form, which we trust less, differed from the projected form's by a median of 21%, and had the other sign for 6. In the projected form, second variation came within 10% of self-consistent runs for 56 of the 58 of those that had both."}, "notes": ["The anisotropy is for 0 K, and includes the dipolar energy. We haven't tested the orbital moments against measurements.", "An element's sites are numbered as they come in the structure.", "The remaining notes are on the crystal's structure and ground state.", "r²SCAN puts the magnetic metals Cr, Fe and Co too low in energy beside many of their compounds, so one that has been made can seem unstable, most of all where that element is among its competing phases.", "r²SCAN can give a metal moments that are too large, or that the real one lacks, and can choose the wrong order."], "caution": "The crystal's structure or ground state is in some doubt; see the notes after the results.", "structure": {"cell": {"a": 3.555, "c": 10.653}, "sites": [["Ti", "2g", 0, 0, 0.3305], ["Fe", "1a", 0, 0, 0], ["Ni", "1c", 0.5, 0.5, 0], ["Ni", "2e", 0, 0.5, 0.5], ["Ni", "2h", 0.5, 0.5, 0.3322], ["Ni", "4i", 0, 0.5, 0.1625]], "relaxed_in": "r²SCAN", "starting_structure": "a calculated one from the Alexandria database"}, "values": {"anisotropy_constant_MJ_per_m3": -0.06, "anisotropy_energy_meV_per_magnetic_atom": -0.025, "easy_plane_at_right_angles_to": "c", "direction_is_clear_of_the_k_point_error": true, "field_that_turns_it_out_of_the_plane_T": 0.32, "spin_magnetisation_T": 0.47, "orbital_moments_μB": {"spins along c": {"Ti": -0.002, "Fe": 0.052, "Ni1": 0.041, "Ni3": 0.001, "Ni4": 0.027}, "spins along a": {"Ti": -0.003, "Fe": 0.05, "Ni1": 0.043, "Ni3": 0.003, "Ni4": 0.024}}}, "ground_state": {"method": "r²SCAN", "program": "dft", "energy_above_hull_meV_per_atom": 22, "magnetic_order": "ferromagnetic", "kind_of_order_is_decided_in_this_method": false}, "notes_on_the_results": {"notes": ["Spin–orbit coupling is added to the collinear state by second variation. In r²SCAN the spin moments within atomic spheres are Ti −0.05, Fe 3.31, Ni1 0.71, Ni3 0.05, Ni4 0.46 μB. The magnetic atoms are taken to be those of Fe and Ni1.", "The spins lie in the plane at right angles to c. Along c they cost 0.0251 meV per magnetic atom more, so K = −0.060 MJ/m³, to within about 0.018 from the k-points and how they are summed.", "In meV per magnetic atom, the energy along a less that along c is made of +0.028 from spin–orbit coupling in second variation with smearing, +0.005 from removing the smearing and −0.058 from the dipolar fields between the atoms (without a sample's shape). Half the change in each element's spin–orbit energy is Ti −0.004, Fe +0.006, Ni +0.027. That splits what two elements cause together equally between them, and would add up to the first part if second order were exact.", "Orbital moments are means over a site's atoms, projected on orthogonalised (Löwdin) atomic orbitals, in second variation, and positive where parallel to the atom's spin.", "As a magnet it has no easy axis, and so no magnetic hardness.", "The dipolar part is summed over the spin density of the run without spin–orbit coupling. It leaves out each atom's field on itself, taking an atom to be all the points that lie nearest to it.", "In its projected form, r²SCAN sees the spin density only along the direction that is being tested, so a tilt of the spins away from that direction has no exchange field.", "The finest k-mesh has 2,304 points. The directions' energies are summed on it by tetrahedra, which have no smearing but converge more slowly with the k-mesh. The density, the spin and orbital moments and the elements' shares have a Gaussian smearing of 0.1 eV. The PAW data and the cutoff, of 561 eV, are the defaults of the DFT code.", "The remaining notes are on the crystal's structure and ground state.", "The magnetic order is undecided, since the lowest states are too close to rank with confidence."]}, "run_times": {"this_property": ["r²SCAN single point (12 atoms, 288 k-points, spin-polarised): 27 s on 4 vCPUs (Intel Xeon).", "NumPy and SciPy, dipolar sum over the spin density: 6 s on 4 vCPUs (Intel Xeon).", "r²SCAN single point with force-theorem magnetic anisotropy, continued from the converged state (12 atoms, 288 k-points, 2,304-point k-mesh for the non-self-consistent bands, spin-polarised): 5.0 min on 4 vCPUs (Intel Xeon).", "Together these used 22 vCPU-minutes."]}}